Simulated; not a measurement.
{"formula": "CoInTiS3", "space_group": "P2_1/m", "property": "relaxed structure and formation energy", "method": {"name": "r²SCAN+rVV10", "program": "dft", "known_error": "On layered crystals in our tests, it missed measured formation enthalpies by 0.08 eV per atom and volumes by 1.9% on average. Its competing phases and elements may have used any of our builds. Put on one zero, their energies agreed within 0.13 meV per atom in nine of ten, but about one magnetic run in fifty ended in another state."}, "notes": ["A learned potential took the relaxation's first steps, and DFT finished it. No distortion of lower symmetry was looked for, except any that an order of spins or orbitals brings, so the crystal may be unstable against one.", "The hull is built from a list of measured and predicted phases of these elements, in the same method. Most of those were relaxed by a learned potential and then loosely by DFT, which in a few left the potential's cell as it was.", "In our tests the cohesive energies of 22 transition metals missed by 0.4 eV per atom on average, and a compound carries its elements' errors in proportion.", "A label such as S1 counts that element's sites, in the structure's order.", "Our list of phases has no other structure of this formula, so none was compared.", "A non-collinear magnetic order, of which none was calculated, may be lower.", "r²SCAN's large moments can open a gap in a chalcogenide or pnictide of Fe, Co or Ni that is really a metal, as FeSe is, though a real gap may also be over twice as wide.", "r²SCAN+rVV10 can choose the wrong magnetic order, or give one to a crystal that really has none.", "r²SCAN puts the magnetic metals Cr, Fe and Co too low in energy beside many of their compounds, so this crystal's energy above the hull may be too high."], "caution": "Some of these results are doubtful; see the notes after them.", "values": {"formation_energy_eV_per_atom": -0.948, "energy_above_hull_meV_per_atom": 87, "cohesive_energy_eV_per_atom": 4.58, "band_gap_eV": 0.54, "gap_is_direct": false, "least_direct_gap_eV": 0.6, "density_g_per_cm3": 4.45, "volume_Å3_per_atom": 19.77, "magnetic_order": "antiferromagnetic", "kind_of_order_is_decided_in_this_method": true, "net_moment_μB_per_formula_unit": 0.0, "dimensions_of_bonding": 3, "is_polar": false, "nearest_neighbours_Å": {"Co–S": 2.23, "Ti–S": 2.38, "In–S": 2.86}, "neighbours": {"Co": "4 S (1 at 2.23 and 3 at 2.29 Å), 2 Co at 2.72 Å and 2 Ti at 2.76 Å [CoS₄ tetrahedron, angles 99 to 119°]", "In": "5 S (2 at 2.86, 1 at 3.10 and 2 at 3.24 Å) and 2 In at 3.48 Å [2 more S at 3.66 Å]", "Ti": "6 S (1 at 2.38, 2 at 2.41 and 3 at 2.52 Å), 2 Co at 2.76 Å and 2 Ti at 3.48 Å [TiS₆ octahedron, angles 79 to 102°]", "S1": "1 Co at 2.23 Å, 2 Ti at 2.41 Å and 2 In at 3.24 Å", "S2": "3 Ti at 2.52 Å and 2 In at 2.86 Å", "S3": "3 Co at 2.29 Å, 1 Ti at 2.38 Å and 1 In at 3.10 Å"}, "shortest_distances_of_other_pairs_Å": {"In–Ti": 3.65, "Co–In": 3.82}, "lowest_mixture_of_other_formulas": [{"formula": "CoTi2S4", "space_group": "C2/m", "share_of_atoms": 0.583, "formation_energy_eV_per_atom": -1.371, "structure_is_from": "the Materials Project"}, {"formula": "InS", "space_group": "Pnnm", "share_of_atoms": 0.333, "formation_energy_eV_per_atom": -0.706, "structure_is_from": "the Materials Project"}, {"formula": "Co", "share_of_atoms": 0.083}], "energy_above_that_mixture_meV_per_atom": 87}, "structure": {"cell": {"a": 7.61, "b": 3.477, "c": 9.832, "beta": 114.21}, "sites": [["Co", "2e", 0.0619, 0.25, 0.1167], ["In", "2e", 0.3198, 0.25, 0.7869], ["Ti", "2e", 0.7113, 0.25, 0.6627], ["S", "2e", 0.0741, 0.25, 0.347], ["S", "2e", 0.5469, 0.25, 0.3822], ["S", "2e", 0.7667, 0.25, 0.9191]], "relaxed_in": "r²SCAN+rVV10", "before_relaxation": {"source": "a calculated one from the Alexandria database", "space_group": "P2_1/m", "cell": {"a": 8.318, "b": 3.485, "c": 9.006, "beta": 113.38}, "sites": [["Co", "2e", 0.0851, 0.25, 0.106], ["In", "2e", 0.2342, 0.25, 0.7332], ["Ti", "2e", 0.6926, 0.25, 0.6626], ["S", "2e", 0.1155, 0.25, 0.3645], ["S", "2e", 0.5306, 0.25, 0.3583], ["S", "2e", 0.7947, 0.25, 0.958]]}}, "notes_on_the_results": {"notes": ["The crystal's relaxation moved far from the starting structure.", "Through its 4 S, Co shares edges with 2 Co and 2 Ti, and corners with 2 Co (Co–S–Co 99°), 5 In and 1 Ti. Through its 5 S, In shares a face with 1 Ti, edges with 2 In and 1 Ti, and corners with 5 Co and 6 Ti. Through its 6 S, Ti shares a face with 1 In, edges with 2 Co, 1 In and 4 Ti, and corners with 1 Co and 6 In.", "The formation energy is relative to ferromagnetic fcc Co (lower in r²SCAN+rVV10 than its usual form), fcc In, ω-Ti (lower in r²SCAN+rVV10 than its usual form) and orthorhombic S₈.", "The band gap is indirect, from a point near k = (0.49, 0.08, −0.51) to a point near k = (0.27, 0, 0.1). The least direct gap lies at a point near k = (0.34, 0, −0.01). Here k is in the reciprocal axes of the conventional cell."]}, "run_times": {"relaxation_and_ground_state": ["The learned potential PET-OMat, first guess at the structure, which DFT may not use (12 atoms): 17 s on 4 vCPUs (AMD EPYC).", "r²SCAN+rVV10 single point, 2 runs (12 atoms, spin-polarised): 12 s (40 k-points) and 16 s (48 k-points) on 4 vCPUs (AMD EPYC).", "r²SCAN+rVV10 single point, 35 runs: from 5 s (12 atoms, 216 k-points, light settings) to 84 s (48 atoms, 60 k-points, spin-polarised, light settings) on 16 vCPUs (AMD EPYC), summing to 11 min.", "r²SCAN+rVV10 relaxation, 19 runs (spin-polarised): from 13 s (24 atoms, 42 k-points, 2 steps) to 73 s (24 atoms, 48 k-points, 11 steps) on 16 vCPUs (AMD EPYC), summing to 10 min.", "r²SCAN+rVV10 single point, 3 runs (12 atoms, spin-polarised, light settings): from 28 s (180 k-points) to 33 s (168 k-points) on 16 vCPUs (AMD EPYC), summing to 89 s.", "r²SCAN+rVV10 single point with band energies, 3 runs (12 atoms, 192 k-points, spin-polarised): from 16 s to 25 s (both of those: bands at 37 k-points) on 16 vCPUs (AMD EPYC), summing to 64 s.", "Together these used 6.5 vCPU-hours."]}}